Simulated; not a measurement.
{"defect": "a vacancy of N", "place": "4.3 Å into the amorphous Si₂N₂O from interface 1, Si(001) under Si₂N₂O", "stack": "Si₂N₂O on Si(001)", "series": ["the N vacancy in a stack of Si₂N₂O on Si(001), by its depth at interface 1, Si(001) under Si₂N₂O"], "model": "The clean cell has 244 atoms and is 11.5 × 11.5 Å in the plane. It repeats 18 Å of Si and 10 Å of amorphous Si₂N₂O, with no vacuum. In the plane the Si has r²SCAN's lattice constant (a = 5.444 Å). The film is one small, fully bonded network of about 2.9 g/cm³, which stands in for the glass. The channel's atoms with one, two and three bonds to O or N number 2, 6 and 1 at interface 1, and 2, 6 and 1 at interface 2. The cell is one of 48 networks that were annealed by switching bonds under a model of springs, with eight H atoms on chosen sorts of site. The learned potential PET-MAD relaxed the lowest, and r²SCAN chose among eight for a low energy, a clean gap, a small field in the channel and a usual density. The first choice broke bonds as it aged, and this is a later one. The cell was aged until 47 anneals and pushes with PET-MAD proposed nothing that r²SCAN put 0.01 eV lower. r²SCAN then relaxed its atoms and its period. A real interface has many local structures, and this is only one.", "method": "Plane-wave PAW DFT in our DFT code, with waves that fade out about a cutoff of 510 eV and end at 561, the one k-point (¼, ¼, ¼) and 0.01 eV of Gaussian smearing. The meta-GGA r²SCAN and the screened hybrid HSE06 each relaxed all the atoms, at a fixed lattice. The learned potential PET-MAD, which knows no charge, relaxed 72 starts near this site and proposed 21 forms. Rough neutral single points, and then the relaxed states' orbitals, suggested which charges could be stable with the Fermi level between about -1.6 and 2.7 eV on HSE06's scale below. No charge past ±4 was tried, nor past ±2 in a cell that differs from the clean one only by an O atom or an added H. r²SCAN relaxed the likeliest forms, and some that were built by rule, with the charge +3, +1, 0 or −1. In each charge that it held, it also relaxed any new form among the lowest two that another learned potential found from those forms and 32 or more distortions. That search had two rounds, whose starts and forms are counted together, repeats included. The second had more and other distortions, and handed up to twice as many forms to r²SCAN. HSE06 relaxed the lowest of them and further starts, with the charge +1, 0 or −1. Each charge's lowest state was then solved again, in every functional, with a free spin and a search for lower electronic states. A charge counts only if it stays at the defect. Its periodic images are removed by this study's own solution of Komsa and Pasquarello's model, with a Gaussian charge and a fitted dipole between layers of calculated permittivity, lined up at the far atoms. As a check, HSE06 relaxed each state again in a cell of twice the area, without that search. A layer's band edges are calculated apart, in the same functional on a k-mesh, and lined up by the potential at its inner atoms. They are the bulk material's, and lack a thin layer's confinement, though a monolayer's are those of the lone sheet. A crystal's have r²SCAN's shift from spin–orbit coupling, which nothing else has, and a glass's lie in the tails of its bands. No energy has vibrations or temperature.", "known_errors": "Against 10 measured levels of dangling bonds at Si and SiC under SiO₂, HSE06 was 0.58 eV off on average (28% of the gap). That failed our check, as it did no better between like cases than predicting no change. On Si its +1/0 levels were on average 0.31 eV too low (28%), and its 0/−1 levels 0.13 eV too high (12%). On SiC those of a C adatom over a second-layer C, which may not be the measured centre, were 2.01 eV too high (62%). Against 46 measured levels of main-group defects in bulk crystals, placed in the middle of such stacks' channels, HSE06 gave a value for 43, and was 0.13 eV off on average (7% of the gap). That missed our marks, but beat predicting no change between like cases. Against 24 measured levels of transition metals placed likewise, HSE06 was 0.18 eV off on average (13% of the gap). That passed our check. Against 9 measured levels in insulators, which are less surely assigned, HSE06 gave a value for 7, and was 0.54 eV off on average (8% of the insulator's calculated gap), mostly too low. That missed our marks, but beat predicting no change between like cases. Against 36 measured valence offsets at insulators, HSE06 was 0.73 eV off on average (36% of their size), mostly too low. That missed our marks, but beat predicting no change between like cases. HSE06's isotropic hyperfine couplings were a median of 22% from 9 measured ones. That missed our marks, but beat predicting no change between like cases. A 4×4 k-mesh moved r²SCAN's formation energies of seven defects by up to 0.03 eV (about 1%) in a stack on Si that is 12 Å wide, and a Si vacancy's by 0.18 eV (about 5%) in one of 11 Å. The search for forms had one round unless the method says two, and it can miss a lower one, above all in a glass. After one round, a harder search put some charge over 0.1 eV lower in r²SCAN in 18 of 70 random defects, by 0.55 eV on average (19% of those formation energies) and up to 1.3. After two, a third round did so in 8 of 50 others, by 0.47 eV on average (23% of those formation energies) and up to 1.0. A state with fewer than two unpaired electrons had our DFT code's light search for lower electronic states, and its standard one lowered none of 180 such states. In 139 defects, VASP's r²SCAN levels on the same structures differed by 0.02 eV on average (0.8% of the first layer's HSE06 gap).", "notes": ["The defect may have further levels in its own layer's wider gap, since a charge whose orbital lies in the bands of Si can't be kept on it here."], "conventions": "Edges, levels and orbitals count from each functional's own valence edge of Si, where that layer comes nearest to the defect. A formation energy has the Fermi level there, and exchanges atoms with N₂ molecules. Atoms keep their numbers in the clean stack. The near atoms' places count from the defect's centre, with z across the layers. Each is at its periodic image nearest that, so a bond may cross the cell's edge. An IAO charge is an atom's charge in our DFT code's intrinsic atomic orbitals. A distortion includes any shift of whole layers against each other, which so small a cell can exaggerate.", "the_site_in_the_clean_stack_in_HSE06": {"atoms": [{"atom": "N153", "bonds_angstrom": ["Si 1.688", "Si 1.703", "Si 1.747"], "bond_angles_degrees": [106.6, 115.1, 131.6], "iao_charge": -1.12}], "distances_between_its_neighbours_angstrom": [2.72, 2.9, 3.15]}, "band_edges_eV": {"HSE06": {"Si": {"valence": 0.0, "conduction": 1.13}, "amorphous Si₂N₂O": {"valence": -1.65, "conduction": 3.36}}, "HISS": {"Si": {"valence": 0.0, "conduction": 1.41}, "amorphous Si₂N₂O": {"valence": -1.95, "conduction": 3.93}}, "TASK": {"Si": {"valence": 0.0, "conduction": 1.0}, "amorphous Si₂N₂O": {"valence": -1.53, "conduction": 3.76}}, "r²SCAN": {"Si": {"valence": 0.0, "conduction": 0.76}, "amorphous Si₂N₂O": {"valence": -1.29, "conduction": 2.78}}, "G₀W₀ from HSE06, in the bulk crystal, on HSE06's scale, with no like correction to the defect's levels": {"known_error": "G₀W₀'s edges aren't shown to be better than the hybrids'. It has no vertex terms or vibrations, its gap of Si is 1.41 eV, or 26% over the 1.12 measured at room temperature, and a start from r²SCAN made seven crystals' gaps 6 to 15% narrower.", "Si": {"valence": -0.55, "conduction": 0.86}}}, "lowest held charges as the Fermi level rises through the gap of Si": {"HSE06": ["+1", "0", "−1"], "HISS": ["+1", "0", "−1"], "TASK": ["+1", "0", "−1"], "r²SCAN": ["0"]}, "charge_transition_levels": [{"charges": "+1/0", "eV": {"HSE06": 0.3, "HISS": 0.52, "TASK": 0.02, "r²SCAN": -0.02}, "against Si": {"in the gap": ["HSE06", "HISS", "TASK"], "under the valence edge": ["r²SCAN"]}, "in_HSE06": {"both_charges_can_be_the_lowest": true, "mass_weighted_distortion_angstrom_root_u": 2.3, "from the edges of Si, eV": {"over_valence": 0.3, "under_conduction": 0.82}, "from the edges of amorphous Si₂N₂O, eV": {"over_valence": 1.96, "under_conduction": 3.05}, "eV in a cell of twice the area": 0.29}}, {"charges": "0/−1", "eV": {"HSE06": 1.05, "HISS": 1.35, "TASK": 0.9, "r²SCAN": 0.82}, "against Si": {"in the gap": ["HSE06", "HISS", "TASK"], "over the conduction edge": ["r²SCAN"]}, "in_HSE06": {"both_charges_can_be_the_lowest": true, "mass_weighted_distortion_angstrom_root_u": 2.8, "note": "The two charges differ in their bonds, so the distortion and any relaxation energy include that rebonding, which may have a barrier.", "from the edges of Si, eV": {"over_valence": 1.05, "under_conduction": 0.08}, "from the edges of amorphous Si₂N₂O, eV": {"over_valence": 2.7, "under_conduction": 2.31}, "at the fixed atoms of charge −1": {"vertical_level_eV": 0.1, "relaxation_energy_eV": 0.94}, "eV in a cell of twice the area": 1.05}}], "U = E(q+1) + E(q−1) − 2E(q), in eV, by q": {"0": {"HSE06": 0.74, "HISS": 0.84, "TASK": 0.88, "r²SCAN": 0.83}}, "charge_states": [{"charge": "+1", "formation_energy_eV": {"HSE06": 3.17, "HISS": 3.38, "r²SCAN": 3.56}, "in_HSE06": {"net_spin_moment_mu_B": 0, "atoms": [{"atom": "Si191", "bonds_angstrom": {"N166": 1.713, "N155": 1.743, "N140": 1.753, "Si195": 2.349}, "bond_angles_degrees": [89.8, 91.4, 99.5, 113.9, 114.5, 145.2], "iao_charge": 1.06, "iao_charge_in_the_clean_stack": 1.47}, {"atom": "Si195", "bonds_angstrom": {"N151": 1.725, "N158": 1.733, "N121": 1.739, "Si191": 2.349}, "bond_angles_degrees": [80.7, 102.2, 108.5, 114.3, 118.1, 133.4], "iao_charge": 1.12, "iao_charge_in_the_clean_stack": 1.49}, {"atom": "Si212", "bonds_angstrom": {"N143": 1.646, "N162": 1.663, "N125": 1.718}, "bond_angles_degrees": [110.2, 120.8, 126.3], "iao_charge": 1.49, "iao_charge_in_the_clean_stack": 1.5}], "distances_across_the_defect_angstrom": {"Si191–Si195": 2.35, "Si191–Si212": 3.24, "Si195–Si212": 3.69}, "new_bonds_angstrom": {"Si191–Si195": 2.35}, "largest_move_of_a_host_atom_angstrom": {"within 5 Å": 0.46, "beyond": 0.16}, "localised_orbitals": [{"eV": 1.34, "spin": "both", "filling": 0.0, "share_on_the_near_atoms": 0.73, "largest_shares": {"Si212": 0.35, "N162": 0.07, "Si191": 0.07, "N143": 0.06}}], "included_correction_for_periodic_images_eV": 0.13, "near_atoms_angstrom": {"Si191": [0.05, -0.87, -1.32], "Si195": [0.08, 1.45, -0.94], "Si212": [0.85, -0.87, 1.82], "N125": [2.19, -0.26, 0.93], "N140": [0.09, -2.45, -0.56], "N151": [-0.48, 2.45, 0.35], "N155": [-1.65, -1.08, -1.65], "N158": [-0.97, 1.4, -2.32], "N121": [1.7, 2.02, -1.17], "N162": [0.11, 0.07, 2.98], "Si206": [2.84, 0.89, -0.47], "Si211": [-1.64, -2.52, -0.69], "N166": [1.07, -1.39, -2.58], "N143": [0.46, -2.46, 2.04], "N129": [-2.18, -2.26, 0.98], "Si175": [-0.83, 2.62, 2.02], "Si216": [-1.94, 0.03, -2.89]}}, "change of HSE06's formation energy in a cell of twice the area, eV": 0.05}, {"charge": "0", "formation_energy_eV": {"HSE06": 3.47, "HISS": 3.89, "r²SCAN": 3.55}, "in_HSE06": {"net_spin_moment_mu_B": 1, "atoms": [{"atom": "Si191", "bonds_angstrom": {"N166": 1.739, "N155": 1.758, "N140": 1.764, "Si195": 2.327}, "bond_angles_degrees": [89.1, 89.7, 98.9, 110.6, 112.4, 151.6], "iao_charge": 1.03, "iao_charge_in_the_clean_stack": 1.47}, {"atom": "Si195", "bonds_angstrom": {"N151": 1.732, "N121": 1.737, "N158": 1.739, "Si191": 2.327}, "bond_angles_degrees": [83.7, 102.0, 109.5, 113.1, 118.7, 130.8], "iao_charge": 1.14, "iao_charge_in_the_clean_stack": 1.49}, {"atom": "Si212", "bonds_angstrom": {"N143": 1.724, "N162": 1.733, "N125": 1.794}, "bond_angles_degrees": [101.8, 114.9, 118.7], "iao_charge": 1.08, "iao_charge_in_the_clean_stack": 1.5}], "distances_across_the_defect_angstrom": {"Si191–Si195": 2.33, "Si191–Si212": 2.85, "Si195–Si212": 3.41}, "new_bonds_angstrom": {"Si191–Si195": 2.33}, "largest_move_of_a_host_atom_angstrom": {"within 5 Å": 0.28, "beyond": 0.15}, "hirshfeld_spins": {"Si212": 0.43, "Si191": 0.1}, "hyperfine_couplings_MHz": [{"atom": "Si212", "isotope": "Si-29", "isotropic": -694.0, "principal_values": [-802.9, -639.9, -639.1]}, {"atom": "Si195", "isotope": "Si-29", "isotropic": -61.6, "principal_values": [-73.8, -55.8, -55.2]}, {"atom": "N162", "isotope": "N-14", "isotropic": 20.7, "principal_values": [17.6, 17.9, 26.7]}, {"atom": "N125", "isotope": "N-14", "isotropic": 12.2, "principal_values": [10.1, 10.3, 16.3]}], "localised_orbitals": [{"eV": -0.28, "spin": "up", "filling": 1.0, "share_on_the_near_atoms": 0.6, "largest_shares": {"Si212": 0.26, "Si191": 0.06, "N162": 0.06, "N143": 0.05}}, {"eV": 1.94, "spin": "down", "filling": 0.0, "share_on_the_near_atoms": 0.61, "largest_shares": {"Si212": 0.27, "Si191": 0.08, "Si195": 0.04}}], "included_correction_for_periodic_images_eV": 0.0, "near_atoms_angstrom": {"Si191": [0.08, -0.86, -1.22], "Si195": [0.11, 1.45, -0.96], "Si212": [0.62, -0.77, 1.58], "N125": [2.18, -0.22, 0.89], "N151": [-0.46, 2.45, 0.34], "N155": [-1.62, -1.07, -1.61], "N140": [0.1, -2.5, -0.56], "N158": [-0.97, 1.42, -2.32], "N121": [1.73, 2.04, -1.19], "Si206": [2.84, 0.88, -0.45], "N162": [0.12, 0.06, 3.02], "Si211": [-1.63, -2.53, -0.68], "N166": [1.08, -1.39, -2.54], "N143": [0.46, -2.42, 2.05], "N129": [-2.21, -2.3, 0.98], "Si175": [-0.81, 2.6, 2.01], "Si216": [-1.91, 0.03, -2.86]}}, "change of HSE06's formation energy in a cell of twice the area, eV": 0.04, "higher_forms_without_the_electronic_search": {"r²SCAN": [{"eV_higher": 0.38, "net_spin_moment_mu_B": 1, "new_bonds_angstrom": {"Si191–Si195": 2.32}}]}}, {"charge": "−1", "formation_energy_eV": {"HSE06": 4.52, "HISS": 5.25, "r²SCAN": 4.37}, "in_HSE06": {"net_spin_moment_mu_B": 0, "atoms": [{"atom": "Si191", "bonds_angstrom": {"N155": 1.806, "N166": 1.831, "N140": 1.853, "Si195": 2.298, "Si212": 2.396}, "iao_charge": 0.88, "iao_charge_in_the_clean_stack": 1.47}, {"atom": "Si195", "bonds_angstrom": {"N121": 1.741, "N158": 1.743, "N151": 1.756, "Si191": 2.298}, "bond_angles_degrees": [91.7, 100.7, 111.5, 113.2, 119.6, 121.5], "iao_charge": 1.06, "iao_charge_in_the_clean_stack": 1.49}, {"atom": "Si212", "bonds_angstrom": {"N143": 1.764, "N162": 1.771, "N125": 1.852, "Si191": 2.396}, "bond_angles_degrees": [82.4, 97.8, 107.4, 109.8, 117.4, 142.9], "iao_charge": 0.9, "iao_charge_in_the_clean_stack": 1.5}], "distances_across_the_defect_angstrom": {"Si191–Si195": 2.3, "Si191–Si212": 2.4, "Si195–Si212": 3.36}, "new_bonds_angstrom": {"Si191–Si195": 2.3, "Si191–Si212": 2.4}, "largest_move_of_a_host_atom_angstrom": {"within 5 Å": 0.5, "beyond": 0.18}, "localised_orbitals": [{"eV": 0.47, "spin": "both", "filling": 1.0, "share_on_the_near_atoms": 0.87, "largest_shares": {"Si212": 0.26, "Si191": 0.15, "Si195": 0.13, "N140": 0.09}}], "included_correction_for_periodic_images_eV": 0.12, "near_atoms_angstrom": {"Si191": [0.09, -0.85, -0.87], "Si212": [0.55, -0.78, 1.48], "Si195": [0.15, 1.45, -1.0], "N125": [2.2, -0.19, 0.88], "N155": [-1.59, -1.05, -1.49], "N151": [-0.43, 2.45, 0.31], "N140": [0.06, -2.67, -0.53], "N166": [1.08, -1.35, -2.33], "N158": [-0.96, 1.45, -2.35], "N121": [1.76, 2.08, -1.21], "N162": [0.12, 0.05, 2.98], "Si206": [2.84, 0.9, -0.44], "Si211": [-1.63, -2.56, -0.68], "N143": [0.46, -2.44, 2.08], "Si216": [-1.85, 0.01, -2.79], "Si175": [-0.78, 2.59, 1.98], "N129": [-2.24, -2.36, 0.99]}}, "change of HSE06's formation energy in a cell of twice the area, eV": 0.04, "higher_forms_without_the_electronic_search": {"r²SCAN": [{"eV_higher": 0.29, "net_spin_moment_mu_B": 0, "new_bonds_angstrom": {"Si191–Si195": 2.3, "Si204–Si212": 2.14, "Si205–O241": 2.09}}]}}], "charges_tried_and_not_held": {"r²SCAN": {"+3": "a hole lay in the stack's own filled states, wholly or in part"}}, "agreement_of_the_functionals": {"formation_energies_of_one_sign": "3 of 3"}, "run_times": ["r²SCAN relaxation in our DFT code, 16 runs (243 to 244 atoms): 43 to 407 s each on 16 vCPUs (AMD EPYC, AMD EPYC 9755, Intel Xeon).", "search of the defect's forms with the learned potential PET-MAD, 2 runs (243 atoms): 207 to 416 s each on 16 vCPUs (AMD EPYC, Intel Xeon).", "r²SCAN single point with a search for lower states in our DFT code, 4 runs (243 to 244 atoms): 87 to 142 s each on 16 vCPUs (AMD EPYC).", "r²SCAN rough single points on the proposed forms in our DFT code, 6 runs (243 atoms): 47 to 163 s each on 16 vCPUs (AMD EPYC, Intel Xeon).", "relaxations with a learned potential, and not DFT, 6 runs (243 atoms): 7 to 14 s each on one shared H100.", "HSE06 relaxation in our DFT code, 4 runs (243 to 244 atoms): 213 to 1,727 s each on 16 vCPUs (AMD EPYC, Intel Xeon).", "HSE06 single point with a search for lower states in our DFT code, 6 runs (243 to 244 atoms): 364 to 2,249 s each on 32 vCPUs (AMD EPYC, Intel Xeon).", "HISS single point with a search for lower states in our DFT code, 4 runs (243 to 244 atoms): 365 to 637 s each on 32 vCPUs (AMD EPYC).", "TASK single point with a search for lower states in our DFT code, 4 runs (243 to 244 atoms): 93 to 382 s each on 16 vCPUs (AMD EPYC, Intel Xeon).", "HSE06 relaxation in our DFT code (488 atoms): 35 s on one H200.", "HSE06 relaxation in our DFT code, 2 runs (487 atoms): 855 to 956 s each on 32 vCPUs (AMD EPYC).", "HSE06 relaxation in our DFT code (487 atoms): 63 s on one H100."]}